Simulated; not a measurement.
{"formula": "CsLiScBr5", "space_group": "C2/c", "property": "band gap", "method": {"name": "HSE06, without phonons or spin–orbit coupling, but for the values that name the coupling", "program": "dft"}, "notes": ["The change that spin–orbit coupling makes to the gap is from HSE06 made self-consistent with it."], "structure": {"cell": {"a": 8.992, "b": 12.364, "c": 10.008, "beta": 108.79}, "sites": [["Cs", "4e", 0, 0.3508, 0.25], ["Li", "4e", 0, 0.6877, 0.25], ["Sc", "4a", 0, 0, 0], ["Br", "4e", 0, 0.0672, 0.25], ["Br", "8f", 0.1005, 0.1951, 0.5938], ["Br", "8f", 0.2072, 0.426, 0.9454]], "relaxed_in": "r²SCAN+rVV10", "starting_structure": "a calculated one from the Alexandria database"}, "values": {"band_gap_eV": 4.27, "gap_type": "direct", "valence_top_at": "Γ", "conduction_bottom_at": "Γ", "least_direct_gap_eV": 4.27, "band_gap_with_spin_orbit_eV": 4.13, "least_direct_gap_with_spin_orbit_eV": 4.13}, "ground_state": {"method": "r²SCAN+rVV10", "program": "dft", "energy_above_hull_meV_per_atom": 67, "band_gap_eV": 3.31, "magnetic_order": "none"}, "notes_on_the_results": {"on_the_method": {"known_error": "In our tests on ten ionic halides to which it gave 4 to 6 eV, HSE06 was 1.1 to 2.6 eV narrower than the measured band gap."}}, "run_times": {"this_property": ["HSE06 single point with band energies, 2 runs (16 atoms): 11 s (8 k-points, bands at 4 k-points) and 19 s (12 k-points, bands at 5 k-points) on 16 vCPUs.", "r²SCAN+SOC single point with band energies (16 atoms, 12 k-points, with a search for the band edges over many further k-points): 23 s on 16 vCPUs (Intel Xeon).", "HSE06+SOC single point with band energies (16 atoms, 8 k-points, bands at 1 k-point): 2.4 min on 16 vCPUs (Intel Xeon).", "r²SCAN single point (16 atoms, 18 k-points): 11 s on 4 vCPUs (Intel Xeon).", "r²SCAN single point (16 atoms, 84 k-points): 13 s on 16 vCPUs (Intel Xeon).", "r²SCAN single point with band energies, 3 runs (16 atoms, 18 k-points): from 10 s (bands at 30 k-points) to 11 s (bands at 27 k-points) on 16 vCPUs (Intel Xeon), summing to 32 s.", "Together these used 65 vCPU-minutes."]}}